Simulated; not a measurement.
{"material": "amorphous Si₆₄Na₂₇P₉ oxide", "nominal_atomic_percent": {"Na": 10.23, "O": 62.12, "P": 3.41, "Si": 24.24}, "how_its_cells_were_made": "The learned potential PET-MAD-S 1.6 cooled 6 melts of about 100 atoms (starting temperature 4000 to 4500 K) at 87 to 99 K/ps, with its pressure corrected to DFT's, to 45% of their starting temperature, and then to 300 K in a few ps. VASP, in r²SCAN+rVV10 without spin, then relaxed each glass's atoms and volume at 0 K. Springs kept the hot anions from pairing. So fast a quench leaves more disorder than a real glass has, and the composition may really crystallise or unmix.", "cell": "Number 5 of 6. One cell's values scatter about the glass's.", "atoms_in_the_cell": {"Na": 9, "O": 60, "P": 3, "Si": 24}, "structure": {"method": "A learned potential's quench, last relaxed in r²SCAN+rVV10 by our DFT code.", "cubic_cell_side_angstrom": 11.082, "positions_angstrom": {"Na": [[1.4, 0.92, 8.12], [3.11, 3.61, 5.83], [6.1, 2.52, 6.09], [8.78, 5.85, 6.64], [2.32, 2.5, 10.88], [0.96, 10.92, 5.13], [5.69, 3.28, 1.08], [10.96, 3.15, 5.64], [4.4, 2.39, 8.78]], "O": [[10.77, 8.66, 1.59], [5.22, 10.39, 10.66], [2.12, 7.66, 1.77], [1.76, 2.01, 4.54], [6.52, 6.33, 7.17], [9.11, 2.35, 1.39], [4.59, 8.35, 3.15], [2.12, 1.27, 1.88], [6.59, 0.45, 1.34], [1.8, 5.65, 4.58], [1.52, 4.72, 7.28], [0.93, 2.85, 9.21], [5.56, 10.54, 7.3], [9.2, 8.8, 10.52], [1.84, 7.6, 7.65], [7.52, 9.12, 8.42], [3.98, 1.43, 6.54], [1.83, 5.22, 1.05], [0.66, 7.9, 4.02], [4.02, 3.92, 10.68], [4.34, 7.83, 6.95], [3.95, 6.54, 0.2], [8.12, 10.78, 6.48], [8.31, 9.56, 1.76], [2.72, 10.14, 0.43], [9.61, 10.69, 8.65], [8.99, 3.14, 10.07], [8.72, 7.02, 1.35], [6.68, 8.57, 5.96], [7.75, 4.13, 5.55], [2.87, 10.05, 7.02], [11.04, 5.88, 2.87], [6.33, 6.5, 2.29], [7.64, 10.91, 10.31], [10.37, 4.59, 0.71], [5.72, 5.61, 9.53], [10.48, 6.14, 5.33], [8.45, 1.87, 7.81], [3.18, 0.64, 9.49], [5.4, 6.53, 4.82], [4.31, 10.26, 5.01], [0.77, 3.39, 2.47], [10.07, 3.98, 7.79], [3.25, 5.88, 8.92], [1.62, 9.97, 2.83], [7.76, 4.62, 0.89], [4.13, 10.84, 2.51], [6.77, 3.27, 3.35], [0.57, 5.67, 9.22], [9.26, 3.04, 3.93], [3.5, 8.99, 9.27], [3.86, 5.88, 2.71], [7.59, 4.36, 8.28], [5.08, 4.04, 7.38], [8.34, 5.27, 3.37], [6.44, 10.12, 3.53], [10.63, 0.88, 6.55], [10.87, 1.13, 3.05], [6.0, 1.74, 10.39], [8.37, 0.65, 3.26]], "P": [[7.9, 3.92, 4.09], [6.31, 0.39, 10.88], [0.5, 6.31, 4.34]], "Si": [[6.11, 5.01, 8.07], [8.53, 9.82, 9.47], [7.45, 10.71, 2.46], [3.14, 8.59, 7.74], [6.96, 9.77, 7.02], [5.06, 6.8, 3.27], [8.75, 3.3, 8.49], [4.85, 9.88, 3.58], [0.47, 4.16, 8.5], [1.21, 1.97, 3.08], [9.42, 1.79, 2.87], [2.65, 10.81, 1.88], [2.95, 6.33, 1.43], [0.47, 4.79, 1.78], [4.22, 5.39, 10.14], [4.17, 10.97, 6.48], [1.83, 6.07, 8.23], [9.05, 3.69, 0.48], [5.68, 7.31, 6.22], [9.27, 8.49, 1.04], [7.77, 5.88, 1.96], [0.99, 8.49, 2.53], [3.61, 10.37, 10.15], [9.29, 0.54, 7.3]]}}, "density": {"method": "The volume that VASP's r²SCAN+rVV10 gave after the learned potential's quench.", "known_error": "It was 4% from the measured density (root mean square) in 45 oxide glasses and dense films.", "g_per_cm3": 2.36}, "thermal_conductivity": {"method": "Calculated by the harmonic theory of Allen and Feldman, in r²SCAN+rVV10 without spin, by our plane-wave PAW DFT code. That relaxed the cell's atoms again at its volume, to 0.003 eV/Å, and found its force constants by perturbation theory, at 500 eV and Γ. They were interpolated to 4×4×4 wavevectors, with the long-ranged forces of the Born charges. A mode's diffusivity sums its couplings to the others by the heat flux, and we gave that sum's delta function a Gaussian's standard deviation of 1.4 meV, which is four spacings of the lower half of the modes. The modes have Bose–Einstein statistics, and the structure is frozen at every temperature. Anharmonicity, the long free paths of sound waves, any electrons' heat and a film's interfaces are left out.", "known_error": "It usually reads low, and it failed its check on films. For about 55 bulk oxide glasses at room temperature, it gave a median 0.8 of the measured value, and 0.65 to 1.1 for eight in ten. About a quarter of those were measured as diffusivities, which we multiplied by our own heat capacities. For 19 oxide and nitride films the median was 0.8 too, but that range was 0.5 to 1.6, and it predicted the changes between one laboratory's films no better than assuming none. In–Zn and In–Ga–Zn oxides read 0.45 to 0.75, and no oxide of Hf or Zr could be checked. Other temperatures are nearly unchecked, and the cold values can be much lower still, as Si₃N₄'s was at 100 K.", "at_300_k_w_per_m_k": 0.792, "along_x_y_and_z_at_300_k_w_per_m_k": [0.832, 0.805, 0.739], "by_temperature_w_per_m_k": {"100 K": 0.427, "150 K": 0.571, "200 K": 0.669, "250 K": 0.739, "300 K": 0.792, "400 K": 0.865, "500 K": 0.911, "600 K": 0.942}}, "dielectric_response": {"method": "Perturbation theory in r²SCAN+rVV10 by our DFT code, on a shifted 2×2×2 mesh, with the ions' part from the harmonic modes at Γ. One soft mode can dominate that part in a cell.", "known_error": "These weren't themselves checked against measurements. In 356 oxide cells both constants were a median 2% above those of a method in VASP, whose static constant erred by about 25% against measured oxides. That one was 1.6 to 1.8 times too high for five of nine films with much La or Zr, and only 0.4 to 0.6 of the four highest measured constants, those of Nb₂O₅, SrTa₂O₆, LaLuO₃ and a bismuth borate.", "electronic_dielectric_constant": 2.21, "static_dielectric_constant": 5.86, "mean_born_charges_e": {"Na": 1.1, "O": -1.58, "P": 3.15, "Si": 3.14}}, "run_times": ["r²SCAN+rVV10 relaxation, perturbation theory with a field and Allen–Feldman sums in our DFT code (96 atoms): 509 s on 16 vCPUs (AMD EPYC)."]}